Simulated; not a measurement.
{"formula": "In2HfTeO8", "space_group": "Cmmm", "property": "orbital make-up of the electronic states", "method": {"name": "r²SCAN, with Löwdin's projections of the states", "program": "our DFT code", "known_error": "In our tests on 61 crystals, our DFT code and VASP agreed within 0.05 eV on a centre and 1 point on a share nine times in ten, but another choice of orbitals often changes a share by 10 to 60% of itself, and typically moves a centre by 0.1 eV, or by 0.3 for an early metal's d and 0.7 for a metal's p."}, "notes": ["Our DFT code projects the states on free atoms' orbitals, made orthogonal by Löwdin's method, and our own script averages over energy, so counts and shares are approximate.", "A shell's centre is the mean energy of the middle 80% of its filled states, over all its element's atoms, and its marks are the means around their 10% and 90% points. Its count includes its share of the bonds, so a formally empty shell has one too.", "What a shell has below the lowest energy that is counted, as in the 2s bands of N, O and F, is left out, so its count can be short.", "Energies are from the valence-band top, and states are counted down to −12 eV, or −17 for In 5s and Te 5s. A shell may have gaps between its marks, so its centre is a mean and needn't be a level. Weight in a distant band can pull a mark far out, and the centre too.", "The shares of the highest filled and the lowest empty state are means over any states that are degenerate with them. Those within 0.3 eV can differ, since a flatter band nearby can outweigh that state.", "The rest of the states lies in shells that aren't named, such as most elements' outer s, or in no orbital, as between the atoms. Most metals' empty p shells aren't projected on, so their neighbours' counts and shares take in part of that weight.", "These states are calculated without spin–orbit coupling, which would split Hf 5d, In 5p and Te 5p.", "The remaining notes are on the crystal's structure and ground state.", "The gap of an oxide of Zn, Cd, In or tetravalent Sn in r²SCAN is often half the real one."], "values": {"filled_shells": {"In 5s": {"electrons_per_atom": 0.5, "centre_eV": -4.98, "lower_mark_eV": -7.0, "upper_mark_eV": -2.7}, "In 5p": {"electrons_per_atom": 0.7, "centre_eV": -3.41, "lower_mark_eV": -6.3, "upper_mark_eV": -1.5}, "Hf 5d": {"electrons_per_atom": 1.6, "centre_eV": -3.15, "lower_mark_eV": -5.4, "upper_mark_eV": -1.4}, "Te 5s": {"electrons_per_atom": 0.7, "centre_eV": -9.58, "lower_mark_eV": -11.4, "upper_mark_eV": -8.4}, "Te 5p": {"electrons_per_atom": 1.2, "centre_eV": -5.6, "lower_mark_eV": -6.4, "upper_mark_eV": -3.9}, "O 2p": {"electrons_per_atom": 5.0, "centre_eV": -2.33, "lower_mark_eV": -5.4, "upper_mark_eV": -0.6}}, "shares_within_0.3_eV_of_the_valence_band_top_percent": {"O 2p": 96, "the rest": 3}, "shares_within_0.3_eV_of_the_conduction_band_bottom_percent": {"O 2p": 24, "Te 5s": 23, "In 5s": 14, "Hf 5d": 12, "In 5p": 1, "the rest": 27}, "shares_of_the_highest_filled_state_percent": {"O 2p": 99}, "shares_of_the_lowest_empty_state_percent": {"Te 5s": 23, "O 2p": 20, "In 5s": 16, "Hf 5d": 11, "the rest": 30}}, "structure": {"cell": {"a": 6.725, "b": 6.937, "c": 6.439}, "sites": [["In", "4k", 0, 0, 0.2502], ["Hf", "2b", 0.5, 0, 0], ["Te", "2c", 0.5, 0, 0.5], ["O", "4g", 0.2008, 0, 0], ["O", "4h", 0.2139, 0, 0.5], ["O", "8n", 0, 0.3179, 0.2703]], "relaxed_in": "r²SCAN", "starting_structure": "a calculated one from the Alexandria database"}, "ground_state": {"method": "r²SCAN", "program": "our DFT code", "energy_above_hull_meV_per_atom": 78, "magnetic_order": "none"}, "run_times": {"this_property": ["Our DFT code, r²SCAN single point with density of states (12 atoms, 100 k-points, 1,296-point k-mesh for the density of states): 16 s on 16 vCPUs (AMD EPYC)."]}}